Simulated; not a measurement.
{"material": "Pb(001) on NbC(001) (rock salt structure)", "family": "metal films on conducting carbides and nitrides", "design": {"metal": "Pb(001)", "substrate": "NbC(001)"}, "interface": "Pb(001) on NbC(001) (rock salt structure)", "metal_structure": "fcc", "model": "A clean film on a clean face, at 0 K. It is strained to a common cell with at least six of its atoms to a layer, and never to a smaller one or a multiple of that, even where the two lattices match, so it usually meets the face at many different sites. The work of adhesion is the work to part them, or twice the metal's surface energy if that is less. The contact angle follows from it by the Young–Dupré equation.", "method": "r²SCAN+rVV10 with PAW at 450 eV, in the DFT code. The learned potential PET-MAD searched for the face's reconstruction and the film's placing, and DFT relaxed the lowest that it found, with the ceramic's lower half held and the film's outer layers rigid. There is no dipole correction. Each material's crystal and surface energy, and an insulator's band edges, were calculated once beforehand, and aren't among this design's timed runs.", "check_against_measurements": {"summary": "The work of adhesion was compared with published wetting, mostly read at second hand (Samsonov 1980, Xiao 1996, Nicholas 1998, Frage 2002, and others). Nearly all is of liquid drops, whose works were divided by 0.78, the median ratio of the liquids' measured tensions to the calculated surface energies. Only six pairs on these crystals were scored, too few for a verdict. Changes between Ag, Cu, Co and Ni on TiN were 0.89 J/m² off, against 1.68 for predicting none. The one change of substrate was 2.7 J/m² off, against a single doubtful angle for Co on ZrN, so the least change is supported only for a change of metal. On TiN and TiC, Ag, Cu, Co and Sn came out 0.5 to 1.2 J/m² too high. Pairs that reacted in the laboratory or were disputed were left out, though some are allowed here, such as Co on TiC. The angle was not scored, and the height is unchecked. Those six are all on the rock salt structure. Two that were found later, Cu on Mo₂C and Ag on Ti₂SnC, were missed by 0.1 and 0.2 J/m². The second was calculated to wet fully, so its value is just twice silver's surface energy. The other structures are unchecked, as are films of Sb, Bi and compounds.", "properties": {"work of adhesion": {"bar": "missed, with an error in a change of 1.30 J/m² where at most 0.45 was allowed, on 4 independent changes where 8 were needed", "least_change_taken_as_resolved": "1.5 J/m²"}}}, "work_of_adhesion_J_per_m2": 0.93, "work_to_part_J_per_m2": 0.94, "work_to_part_before_sides_relax_J_per_m2": 1.09, "work_to_part_by_PET_MAD_J_per_m2": 0.45, "given_back_as_sides_relax_J_per_m2": {"film": 0.09, "ceramic": 0.06}, "contact_angle_degrees": 0, "metal_surface_energy_J_per_m2": 0.47, "ceramic_surface_energy_mean_of_both_faces_J_per_m2": 1.97, "first_layer_above_highest_ceramic_atom_angstrom": 2.77, "first_layer_to_nearest_ceramic_atom": {"Pb–Nb": {"least_angstrom": 3.14, "mean_angstrom": 3.25, "film_atoms": 9, "film_atoms_near_the_least": 9, "near_means_within_angstrom": 0.35}, "Pb–C": {"least_angstrom": 2.64, "mean_angstrom": 3.03, "film_atoms": 9, "film_atoms_near_the_least": 4, "near_means_within_angstrom": 0.35}}, "in_the_top_angstrom_of_a_cell_of_the_bare_face": "1 C and 1 Nb", "area_angstrom2": 110.2, "film_principal_strains": [0.0502, -0.0502], "angle_as_laid_between_film_shortest_in_plane_bond_and_face_shortest_repeat_degrees": 16.7, "k_mesh": [3, 3, 1], "structure_relaxed_by_PET_MAD": {"cell_angstrom": [[3.165, 9.494, 0.0], [-9.494, 6.329, 0.0], [0.0, 0.0, 28.326]], "elements": ["Nb", "Nb", "Nb", "Nb", "Nb", "Nb", "Nb", "Nb", "Nb", "Nb", "Nb", "C", "C", "C", "C", "C", "C", "C", "C", "C", "C", "C", "Nb", "Nb", "Nb", "Nb", "Nb", "Nb", "Nb", "Nb", "Nb", "Nb", "Nb", "C", "C", "C", "C", "C", "C", "C", "C", "C", "C", "C", "Nb", "Nb", "Nb", "Nb", "Nb", "Nb", "Nb", "Nb", "Nb", "Nb", "Nb", "C", "C", "C", "C", "C", "C", "C", "C", "C", "C", "C", "Nb", "Nb", "Nb", "Nb", "Nb", "Nb", "Nb", "Nb", "Nb", "Nb", "Nb", "C", "C", "C", "C", "C", "C", "C", "C", "C", "C", "C", "Pb", "Pb", "Pb", "Pb", "Pb", "Pb", "Pb", "Pb", "Pb", "Pb", "Pb", "Pb", "Pb", "Pb", "Pb", "Pb", "Pb", "Pb", "Pb", "Pb", "Pb", "Pb", "Pb", "Pb", "Pb", "Pb", "Pb", "Pb", "Pb", "Pb", "Pb", "Pb", "Pb", "Pb", "Pb", "Pb"], "positions_angstrom": [[-4.747, 7.911, 5.676], [-4.747, 11.076, 5.676], [-4.747, 14.24, 5.676], [-1.583, 4.746, 5.676], [-1.583, 7.911, 5.676], [-1.583, 11.076, 5.676], [-4.747, 4.746, 5.676], [-7.912, 7.911, 5.676], [1.582, 4.746, 5.676], [1.582, 7.911, 5.676], [-1.583, 1.582, 5.676], [-6.33, 9.492, 5.5], [-6.33, 12.657, 5.5], [3.164, 9.492, 5.5], [-3.165, 6.328, 5.5], [-3.165, 9.492, 5.5], [-3.165, 12.657, 5.5], [-6.33, 6.328, 5.5], [-0.001, 3.163, 5.5], [-0.001, 6.328, 5.5], [-0.001, 9.492, 5.5], [-3.165, 3.163, 5.5], [-6.329, 6.329, 7.774], [-6.329, 9.494, 7.774], [-6.329, 12.658, 7.774], [-3.164, 3.164, 7.774], [-3.164, 6.329, 7.774], [-3.164, 9.494, 7.774], [-3.164, 12.658, 7.774], [0.0, 0.0, 7.774], [0.0, 3.164, 7.774], [0.0, 6.329, 7.774], [0.0, 9.494, 7.774], [-4.747, 7.911, 7.774], [-4.747, 11.076, 7.774], [-4.747, 14.24, 7.774], [-1.582, 4.747, 7.774], [-1.582, 7.911, 7.774], [-1.582, 11.076, 7.774], [-4.747, 4.747, 7.774], [-7.911, 7.911, 7.774], [1.582, 4.747, 7.774], [1.582, 7.911, 7.774], [-1.582, 1.582, 7.774], [-4.752, 7.922, 9.97], [-4.76, 11.073, 9.972], [-4.759, 14.239, 9.966], [-1.578, 4.748, 9.979], [-1.581, 7.911, 9.969], [-1.585, 11.072, 9.977], [-4.744, 4.751, 9.978], [-7.903, 7.913, 9.966], [1.593, 4.75, 9.973], [1.587, 7.9, 9.971], [-1.583, 1.576, 9.977], [-6.331, 9.492, 10.034], [-6.329, 12.654, 10.035], [-0.003, 0.001, 10.03], [-3.166, 6.327, 10.038], [-3.165, 9.495, 10.031], [-3.164, 12.656, 10.035], [-6.328, 6.323, 10.031], [-0.002, 3.162, 10.036], [-0.0, 6.322, 10.033], [0.001, 9.49, 10.037], [-3.165, 3.161, 10.049], [-6.342, 6.351, 12.129], [-6.329, 9.501, 12.151], [-6.337, 12.648, 12.154], [-3.167, 3.163, 12.145], [-3.156, 6.366, 12.133], [-3.191, 9.488, 12.136], [-3.213, 12.666, 12.122], [-9.488, 6.307, 12.131], [0.042, 3.155, 12.125], [0.02, 6.333, 12.141], [-0.014, 9.453, 12.133], [-4.763, 7.911, 12.336], [-4.75, 11.069, 12.338], [-4.748, 14.232, 12.328], [-1.585, 4.752, 12.315], [-1.586, 7.908, 12.326], [-1.586, 11.067, 12.31], [-4.755, 4.747, 12.312], [-7.918, 7.914, 12.326], [-7.915, 11.077, 12.337], [1.59, 7.906, 12.333], [-1.58, 1.577, 12.315], [1.483, 10.683, 14.89], [1.889, 14.008, 14.884], [-1.522, 14.514, 14.881], [-4.781, 15.74, 15.167], [3.381, 16.969, 15.313], [-0.328, 17.735, 15.27], [-3.714, 18.913, 15.368], [-1.917, 11.189, 14.871], [-2.722, 22.094, 15.389], [2.468, 8.409, 17.714], [3.464, 11.607, 17.617], [-0.018, 12.576, 17.682], [-3.53, 13.57, 17.61], [4.485, 14.74, 17.66], [0.965, 15.772, 17.71], [-2.556, 16.78, 17.714], [2.076, 18.896, 17.721], [-1.422, 19.944, 17.651], [1.172, 10.471, 20.349], [2.227, 13.636, 20.349], [-1.289, 14.69, 20.349], [-4.805, 15.745, 20.349], [3.282, 16.8, 20.349], [-0.234, 17.855, 20.349], [-3.75, 18.91, 20.349], [-2.344, 11.526, 20.349], [-2.696, 22.074, 20.349], [2.403, 8.361, 22.826], [3.458, 11.526, 22.826], [-0.059, 12.581, 22.826], [-3.575, 13.636, 22.826], [4.512, 14.69, 22.826], [0.996, 15.745, 22.826], [-2.52, 16.8, 22.826], [2.051, 18.91, 22.826], [-1.465, 19.965, 22.826]]}, "structure_relaxed_by_DFT": {"cell_angstrom": [[3.165, 9.494, 0.0], [-9.494, 6.329, 0.0], [0.0, 0.0, 28.326]], "elements": ["Nb", "Nb", "Nb", "Nb", "Nb", "Nb", "Nb", "Nb", "Nb", "Nb", "Nb", "C", "C", "C", "C", "C", "C", "C", "C", "C", "C", "C", "Nb", "Nb", "Nb", "Nb", "Nb", "Nb", "Nb", "Nb", "Nb", "Nb", "Nb", "C", "C", "C", "C", "C", "C", "C", "C", "C", "C", "C", "Nb", "Nb", "Nb", "Nb", "Nb", "Nb", "Nb", "Nb", "Nb", "Nb", "Nb", "C", "C", "C", "C", "C", "C", "C", "C", "C", "C", "C", "Nb", "Nb", "Nb", "Nb", "Nb", "Nb", "Nb", "Nb", "Nb", "Nb", "Nb", "C", "C", "C", "C", "C", "C", "C", "C", "C", "C", "C", "Pb", "Pb", "Pb", "Pb", "Pb", "Pb", "Pb", "Pb", "Pb", "Pb", "Pb", "Pb", "Pb", "Pb", "Pb", "Pb", "Pb", "Pb", "Pb", "Pb", "Pb", "Pb", "Pb", "Pb", "Pb", "Pb", "Pb", "Pb", "Pb", "Pb", "Pb", "Pb", "Pb", "Pb", "Pb", "Pb"], "positions_angstrom": [[-4.747, 7.911, 5.676], [-4.747, 11.076, 5.676], [-4.747, 14.24, 5.676], [-1.583, 4.746, 5.676], [-1.583, 7.911, 5.676], [-1.583, 11.076, 5.676], [-4.747, 4.746, 5.676], [-7.912, 7.911, 5.676], [1.582, 4.746, 5.676], [1.582, 7.911, 5.676], [-1.583, 1.582, 5.676], [-6.33, 9.492, 5.5], [-6.33, 12.657, 5.5], [3.164, 9.492, 5.5], [-3.165, 6.328, 5.5], [-3.165, 9.492, 5.5], [-3.165, 12.657, 5.5], [-6.33, 6.328, 5.5], [-0.001, 3.163, 5.5], [-0.001, 6.328, 5.5], [-0.001, 9.492, 5.5], [-3.165, 3.163, 5.5], [-6.329, 6.329, 7.774], [-6.329, 9.494, 7.774], [-6.329, 12.658, 7.774], [-3.164, 3.164, 7.774], [-3.164, 6.329, 7.774], [-3.164, 9.494, 7.774], [-3.164, 12.658, 7.774], [0.0, 0.0, 7.774], [0.0, 3.164, 7.774], [0.0, 6.329, 7.774], [0.0, 9.494, 7.774], [-4.747, 7.911, 7.774], [-4.747, 11.076, 7.774], [-4.747, 14.24, 7.774], [-1.582, 4.747, 7.774], [-1.582, 7.911, 7.774], [-1.582, 11.076, 7.774], [-4.747, 4.747, 7.774], [-7.911, 7.911, 7.774], [1.582, 4.747, 7.774], [1.582, 7.911, 7.774], [-1.582, 1.582, 7.774], [-4.745, 7.924, 9.963], [-4.749, 11.07, 9.961], [-4.755, 14.243, 9.962], [-1.574, 4.754, 9.979], [-1.587, 7.905, 9.966], [-1.58, 11.077, 9.978], [-4.748, 4.74, 9.98], [-7.904, 7.908, 9.962], [1.58, 4.749, 9.96], [1.586, 7.903, 9.963], [-1.589, 1.575, 9.979], [-6.334, 9.495, 10.039], [-6.327, 12.654, 10.038], [-0.002, 0.003, 10.043], [-3.17, 6.327, 10.05], [-3.16, 9.496, 10.042], [-3.171, 12.657, 10.049], [-6.323, 6.327, 10.043], [0.0, 3.158, 10.048], [0.003, 6.333, 10.043], [-0.004, 9.484, 10.048], [-3.158, 3.168, 10.049], [-6.335, 6.345, 12.14], [-6.322, 9.496, 12.145], [-6.336, 12.656, 12.146], [-3.164, 3.161, 12.146], [-3.157, 6.349, 12.148], [-3.179, 9.499, 12.152], [-3.197, 12.672, 12.142], [-9.489, 6.314, 12.142], [0.032, 3.148, 12.14], [0.014, 6.321, 12.154], [-0.007, 9.471, 12.146], [-4.76, 7.912, 12.259], [-4.749, 11.066, 12.259], [-4.744, 14.233, 12.256], [-1.588, 4.755, 12.26], [-1.583, 7.911, 12.254], [-1.575, 11.068, 12.257], [-4.752, 4.741, 12.254], [-7.915, 7.915, 12.255], [-7.91, 11.083, 12.257], [1.595, 7.909, 12.258], [-1.578, 1.586, 12.256], [1.438, 10.642, 14.888], [1.984, 13.914, 14.87], [-1.486, 14.566, 14.867], [-4.772, 15.766, 15.078], [3.285, 17.019, 15.14], [-0.22, 17.697, 15.13], [-3.854, 18.987, 15.217], [-2.028, 11.294, 14.862], [-2.567, 22.047, 15.229], [2.435, 8.36, 17.446], [3.52, 11.554, 17.511], [-0.039, 12.598, 17.578], [-3.595, 13.653, 17.512], [4.443, 14.766, 17.41], [1.123, 15.74, 17.529], [-2.516, 16.852, 17.458], [1.969, 18.951, 17.532], [-1.35, 19.94, 17.407], [1.19, 10.489, 20.042], [2.244, 13.653, 20.042], [-1.272, 14.708, 20.042], [-4.788, 15.763, 20.042], [3.299, 16.818, 20.042], [-0.217, 17.873, 20.042], [-3.733, 18.927, 20.042], [-2.327, 11.544, 20.042], [-2.678, 22.092, 20.042], [2.42, 8.379, 22.518], [3.475, 11.544, 22.518], [-0.041, 12.598, 22.518], [-3.557, 13.653, 22.518], [4.53, 14.708, 22.518], [1.014, 15.763, 22.518], [-2.502, 16.818, 22.518], [2.069, 18.927, 22.518], [-1.448, 19.982, 22.518]]}, "work_of_adhesion_is_capped": "The calculated work to part is larger than the metal's own work of cohesion, so the work of adhesion is the latter. The work to part is the interface's, and a margin of under about 0.1 J/m² doesn't settle which would break first.", "run_times": ["search of a film's placings with PET-MAD (124 atoms): 75 s on 16 vCPUs (AMD EPYC).", "r²SCAN+rVV10 relaxation of a slab, 5 runs (36 to 124 atoms): 34 to 833 s each on 16 vCPUs (AMD EPYC, Intel Xeon)."]}